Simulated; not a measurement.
{"formula": "MgZrSb", "space_group": "I4/mmm", "property": "Mössbauer parameters", "of": {"nucleus": "121Sb"}, "method": {"name": "r²SCAN", "program": "dft", "known_error": "In our tests its isomer shifts missed 16 measured ones by 0.5 mm/s on average, and its quadrupole couplings missed 83 measured ones of various elements, three of them Sb's, by 10% in the median."}, "notes": ["The parameters are for atoms at rest. Velocities are for the γ ray of 37.13 keV. The coupling is eQVzz, for the ground level's tabulated quadrupole moment Q of −543 mb (Stone, IAEA, INDC(NDS)-0833, 2021).", "The isomer shift is against InSb, from the density at the nucleus by a straight line that is fitted to the measured shifts of 16 sites. In our tests that line put InSb itself at +0.47 mm/s, and not at zero. How well it ranks similar crystals hasn't been tested.", "Spin–orbit coupling is left out, which can move the gradients at and beside Sb. In our tests it moved some heavy elements' by next to nothing, and Bi's in Bi₂Se₃ by over half."], "caution": "The crystal's structure or ground state is in some doubt; see the notes after the results.", "structure": {"cell": {"a": 4.364, "c": 14.818}, "sites": [["Mg", "4e", 0, 0, 0.1607], ["Zr", "4c", 0, 0.5, 0], ["Sb", "4e", 0, 0, 0.3558]], "relaxed_in": "r²SCAN", "starting_structure": "a calculated one, made by putting other elements into a structure from the Materials Project or the Crystallography Open Database and relaxing it with the learned potential PET-OMat"}, "values": {"sites": {"Sb": {"isomer_shift_mm_per_s": 1.53, "quadrupole_coupling_mm_per_s": 3.97, "Vzz_1e21_V_per_m2": -9.05, "asymmetry": 0, "Vzz_axis": "along c (towards a neighbouring Mg)"}}}, "ground_state": {"method": "r²SCAN", "program": "dft", "energy_above_hull_meV_per_atom": 48, "magnetic_order": "none"}, "notes_on_the_results": {"notes": ["By Löwdin's projections, Sb's valence shell holds 1.67 s and 4.31 p electrons, of which the p orbital along the axis of Vzz holds 1.47 electrons, and the two across it 1.42 each on average. These counts move charge from anions to cations, so they compare only between sites with like neighbours, and to about 0.03 electron. In our tests an imbalance of under 0.2 electron followed the gradient poorly. In a few test crystals an s electron was worth about −19 mm/s of shift, and a p electron +1.", "The remaining notes are on the crystal's structure and ground state.", "The crystal lies 48 meV per atom above another structure of this formula, one from Alexandria in space group P4/nmm."]}, "run_times": {"this_property": ["r²SCAN single point with electric field gradients (6 atoms, 3,087 k-points): 9 s on 16 vCPUs (AMD EPYC).", "r²SCAN single point with electric field gradients (6 atoms, 1,728 k-points): 17 s on 4 vCPUs (AMD EPYC).", "r²SCAN single point (6 atoms, 800 k-points): 14 s on 4 vCPUs (AMD EPYC).", "Together these used 4.5 vCPU-minutes."]}}